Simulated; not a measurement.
{"step": "ring-C6* → chain-C6*", "abbreviations": {"ring-C6": "a ring of bare carbon atoms, C6", "chain-C6": "a chain of bare carbon atoms, C6"}, "face": "γ-TiAl(110)", "about": "Part of a survey of atoms and small clusters of C, B, Si and P, some with N or O, which a precursor or co-reactant might leave in the thermal atomic layer deposition of TiAl on itself. The slab was cut from the crystal at rev-vdW-DF2's lattice (a = 2.808, c = 4.064 Å), and is 8.4 Å thick, with its lowest 57% of atoms held and Al outermost. Its indices are those of the usual four-atom cell, whose a is √2 times that one. In rev-vdW-DF2 it had the lowest surface energy, by only 1 to 3%, of 8 endings of 5 low-index faces that aren't polar, each in its smallest cell, at chemical potentials midway between those of the film's equilibria with its two neighbouring solids. In rev-vdW-DF2's tests of this slab with Cl, CO and an adatom, a finer k-mesh than the energies' moved an energy of adsorption by up to 0.02 eV (1.3%), a wider cell (where the site was the same) by 0.02 eV (1.4%), and more held layers by 0.09 eV (6.0%), where the percentages are of those energies' mean size. The film is taken to be this form of the crystal, though it may grow in another, or be amorphous. The clean slab has no moment in rev-vdW-DF2, but r²SCAN+rVV10 has a magnetic state that is 5 meV an atom lower, which isn't used.", "method": "Plane-wave PAW DFT in our DFT code. rev-vdW-DF2 made the structures and vibrations, from starts that learned potentials proposed, and r²SCAN+rVV10, optB88-vdW and RPBE are single points on those structures. optB88-vdW is close kin to rev-vdW-DF2, so their agreement shows little, and RPBE has no dispersion, so it binds large fragments too weakly. A star marks what is adsorbed. Each fragment is alone in its cell on a clean face, where a film that grows is crowded and rough. Energies are electronic, with no zero-point energy unless they say so. The slab is Al48Ti36, with its lowest 48 atoms held, in a cell of 1.37 nm² by 22.5 Å, with a dipole correction. Its k-mesh is 2×2 shifted for structures and 3×3 for energies, which are extrapolated from a Gaussian smearing of 0.2 eV. Each energy had a search for lower electronic states. rev-vdW-DF2's also tested for a magnet, and the other methods have spin only where it found one. Wavenumbers are with the slab held still, so by the reduced mass the stretch of a bond to one of its atoms is too low, by up to about half where that atom is much the lighter. Reactants and products are each at their lowest found, and apart, from runs that aren't among those timed here. Atoms count as bonded within 1.22 times the sum of their covalent radii plus 0.1 Å, and hollows of different stacking aren't told apart.", "search": "The learned potential PET-MAD began 18 scans and 40 guesses with the bonds half made, and refined the lowest, which it also tried at 24 other places. Another learned potential climbed from 32 copies of the lowest tops. DFT tried 2 of the lowest paths, and a lower one may exist. Moves between sites and conformers are taken to be faster than the step. One calculator jumped between all these structures, which is the likely cause of any warning on its trajectory's energy.", "known_errors": ["Against 15 barriers of small molecules on Ru, Rh, Ir and NiAl, derived from measurements (three are those of functionals that match molecular beams, one of them RPBE), the mean absolute error was 0.41 eV (46% of the mean size) in rev-vdW-DF2, 0.50 (55%) in r²SCAN+rVV10, 0.35 (39%) in optB88-vdW and 0.16 (18%) in RPBE. On average rev-vdW-DF2 put the 7 from the gas 0.56 eV (77%) too low, the 5 splittings on the surface 0.29 eV (31%) too low and the 3 recombinations 0.28 eV (22%) too high. In rev-vdW-DF2, 29 differences between them of over 0.2 eV (0.87 on average) were 58% off, and 86% had the right sign. So rev-vdW-DF2 missed our pass mark (0.2 eV and 25%, with differences under 50% off and 85% right in sign). RPBE met it. Trends between faces are barely tested. No measured case had a halogen, a precursor or a large ligand, or was on Mo or a silicide.", "No measured case had B, Si, P, a bare cluster or a C–C scission, and the error in an energy of formation grows with each atom.", "A random 162 steps were searched again on PET-MAD alone, about three times as hard and from another seed. In rev-vdW-DF2 its top was over 0.1 eV lower (about 14% of a typical barrier) in 24, and that much higher in 11. Only 10 of the lower ones were converged saddles that lead to the products, and those were at most 0.5 eV lower.", "As a test of the program alone, VASP made r²SCAN+rVV10 single points on the same structures for 1099 steps of smaller fragments without spin. Its barriers differed from our DFT code's by a mean 0.004 eV (0.6% of their mean size), and by at most 0.03."], "outcome": "The top is a saddle that was converged on DFT's forces, with a negative curvature along its mode. DFT relaxations from its two sides gave the structures before and after it. Those could stop at 0.05 eV/Å, so either may be a shelf and no true minimum.", "top_above_the_reactants_eV": {"rev-vdW-DF2": 0.55, "r²SCAN+rVV10": 0.55, "optB88-vdW": 0.49, "RPBE": 0.48, "range": "0.07 eV, 14% of their mean size (0.06 eV without RPBE)"}, "reaction_energy_eV": {"rev-vdW-DF2": -1.87, "r²SCAN+rVV10": -2.1, "optB88-vdW": -1.85, "RPBE": -1.79, "range": "0.31 eV, 16% of their mean size (0.25 eV without RPBE)", "signs": "agree"}, "rates": {"about": "By transition-state theory, at kT/h over the highest in free energy of the top and the two sides, with no tunnelling, diffusion or count of equivalent paths. Where two fragments meet, a constant is per site, and is to be multiplied by both coverages. The adsorbate's atoms vibrate harmonically on a rigid slab, with imaginary modes and those under 50 cm⁻¹ raised to that, which understates the entropy of what is loosely bound.", "°C": [200, 300, 400], "forward": {"rev-vdW-DF2_zero_point_change_to_the_top_eV": -0.05, "rev-vdW-DF2_prefactor_over_the_top_at_300_°C_per_s": "1.7e+13", "log10_rate_constant_per_s": {"rev-vdW-DF2": [7.8, 8.8, 9.5], "r²SCAN+rVV10": [7.8, 8.8, 9.6], "optB88-vdW": [8.5, 9.4, 10.0], "RPBE": [8.6, 9.5, 10.1], "range": [0.8, 0.7, 0.6], "range_without_RPBE": [0.7, 0.6, 0.5]}}, "backward": {"rev-vdW-DF2_zero_point_change_to_the_top_eV": -0.01, "rev-vdW-DF2_prefactor_over_the_top_at_300_°C_per_s": "9.7e+12", "log10_rate_constant_per_s": {"rev-vdW-DF2": [-12.7, -8.2, -5.0], "r²SCAN+rVV10": [-15.2, -10.3, -6.8], "optB88-vdW": [-11.9, -7.5, -4.4], "RPBE": [-11.1, -6.9, -3.9], "range": [4.1, 3.4, 2.9], "range_without_RPBE": [3.3, 2.8, 2.4]}}}, "in_rev-vdW-DF2": {"apart": {"ring-C6*": "C to 1 Al and 2 Ti (×2); C to 2 Ti (×2); C to 1 Al and 1 Ti (×2)", "chain-C6*": "C to 2 Al and 2 Ti (×2); C to 1 Al and 1 Ti (×4)"}, "along_the_path": {"before": {"eV_against_the_top_on_the_structures_mesh": -0.55, "parting_C1–C6_Å": 1.49, "bonded": "C to 1 Al and 2 Ti (×2); C to 2 Ti (×2); C to 1 Al and 1 Ti (×2)"}, "top": {"eV_against_the_top_on_the_structures_mesh": 0.0, "parting_C1–C6_Å": 1.98, "bonded": "C to 1 Al and 2 Ti (×2); C to 2 Ti (×2); C to 1 Al and 1 Ti (×2)"}, "after": {"eV_against_the_top_on_the_structures_mesh": -0.69, "parting_C1–C6_Å": 2.97, "bonded": "C to 1 Al and 2 Ti (×2); C to 1 Ti (×2); C to 1 Al and 1 Ti (×2)"}}, "at_the_top": {"bonds_to_the_slab_Å": {"C1–Al(s)": [1.96], "C1–Ti(s)": [2.24, 2.25], "C2–Ti(s)": [2.2, 2.5], "C3–Al(s)": [1.95], "C3–Ti(s)": [2.31], "C4–Al(s)": [1.94], "C4–Ti(s)": [2.31], "C5–Ti(s)": [2.2, 2.47], "C6–Al(s)": [1.96], "C6–Ti(s)": [2.24, 2.25]}, "own_bonds_Å": {"C1–C2": 1.35, "C2–C3": 1.39, "C3–C4": 1.49, "C4–C5": 1.39, "C5–C6": 1.35}, "bader_charge_e": -4.34, "bader_charges_e": {"C1": -0.99, "C2": -0.45, "C3": -0.72, "C4": -0.72, "C5": -0.46, "C6": -1.0}, "work_function_eV": {"clean": 4.29, "with_it": 4.31}, "d_band_centre_of_the_bonded_atoms_when_clean_eV": 1.13, "largest_move_of_a_slab_atom_Å": 1.43, "wavenumbers_cm-1": "411i 230 262 266 343 355 378 430 503 533 564 631 785 977 1072 1092 1480 1491", "structure_Å": "C1 0.00 0.00 0.35; C2 -1.13 -0.39 0.98; C3 -2.24 0.26 1.52; C4 -2.23 1.75 1.52; C5 -1.13 2.38 0.96; C6 0.00 1.98 0.34; Ti(s) -0.53 -1.60 -1.13; Ti(s) -1.76 0.99 -0.61; Al(s) 1.90 -0.43 0.11; Al(s) -3.73 -0.69 0.71; Al(s) -3.70 2.72 0.69; Ti(s) -0.57 3.60 -1.12; Al(s) 1.90 2.41 0.10"}}, "doubts": ["Some of these results are doubtful; see the notes after them."], "notes_on_the_results": {"doubts": ["ring-C6* moves an atom of the slab by 1.53 Å, so it doesn't simply lie on the face as that was cut.", "The top moves an atom of the slab by 1.43 Å, so it doesn't simply lie on the face as that was cut."]}, "run_times": ["a search for a fragment's poses with the learned potential PET-MAD (90 atoms): 615 s on 16 vCPUs (AMD EPYC).", "a search for a step's saddles with the learned potential PET-MAD (90 atoms): 1,504 s on 16 vCPUs (AMD EPYC).", "rev-vdW-DF2 search for a saddle and its ends in our DFT code, with the learned potential PET-MAD choosing the steps (90 atoms): 592 s on 16 vCPUs (AMD EPYC).", "rev-vdW-DF2 relaxation of a slab in our DFT code (84 atoms): 24 s on 16 vCPUs (AMD EPYC).", "rev-vdW-DF2 single point on a slab in our DFT code, with a search for lower electronic states, 3 runs (84 to 90 atoms): 16 to 517 s each on 16 vCPUs (AMD EPYC, Intel Xeon).", "r²SCAN+rVV10 single point on a slab in our DFT code, with a search for lower electronic states, 2 runs (84 to 90 atoms): 80 to 173 s each on 16 vCPUs (AMD EPYC, Intel Xeon).", "optB88-vdW single point on a slab in our DFT code, with a search for lower electronic states, 2 runs (84 to 90 atoms): 35 to 44 s each on 16 vCPUs (AMD EPYC).", "RPBE single point on a slab in our DFT code, with a search for lower electronic states, 2 runs (84 to 90 atoms): 23 to 58 s each on 16 vCPUs (AMD EPYC, Intel Xeon).", "searches for saddles and their ends with a learned potential, and not DFT (90 atoms): 23 s on one shared H100.", "rev-vdW-DF2 force constants of an adsorbate by finite differences in our DFT code (90 atoms): 710 s on 16 vCPUs (Intel Xeon)."]}